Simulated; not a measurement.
{"formula": "ScGeTe3", "space_group": "P2_1/m", "property": "plasma frequency and Fermi velocity", "method": {"name": "r²SCAN+rVV10", "program": "The DFT code and BoltzTraP2 26.3.1", "known_error": "In our tests on 28 metals, its plasma frequencies missed the measured ones by 13% in the median and were mostly too high, most of all in the magnets Fe and FeSn, at 1.7 and 2.6 times the measured."}, "notes": ["BoltzTraP2 interpolated the bands from 514 irreducible k-points. The sums over the Fermi surface are at 300 K, without spin–orbit coupling. The plasma frequency is Drude's, unscreened. All electrons are taken to have one mean free path λ, which isn't calculated. Correlations that make electrons heavier are left out."], "values": {"plasma_frequency_eV": 2.28, "rms_fermi_velocity_1e5_m_per_s": 4.05, "resistivity_times_mean_free_path_1e-16_ohm_m2": 41.2, "lowest_plasma_frequency_eV": 1.05, "highest_plasma_frequency_eV": 3.41, "resistivity_times_mean_free_path_along_best_axis_1e-16_ohm_m2": 19.4, "resistivity_times_mean_free_path_along_worst_axis_1e-16_ohm_m2": 148}, "structure": {"cell": {"a": 7.314, "b": 3.952, "c": 10.271, "beta": 92.07}, "sites": [["Sc", "2e", 0.0723, 0.25, 0.3333], ["Ge", "2e", 0.4134, 0.25, 0.7159], ["Te", "2e", 0.0941, 0.25, 0.8391], ["Te", "2e", 0.392, 0.25, 0.1613], ["Te", "2e", 0.7524, 0.25, 0.4933]], "relaxed_in": "r²SCAN+rVV10", "starting_structure": "a calculated one from the Alexandria database"}, "ground_state": {"method": "r²SCAN+rVV10", "program": "dft", "energy_above_hull_meV_per_atom": 72, "magnetic_order": "none"}, "notes_on_the_results": {"notes": ["The plasma frequency is 3.41 eV along b, 1.67 at 5° from [101] and 1.05 at 24° from [10−1], with a root mean square of 2.28. On their own k-mesh, these sums have 0.36 states per eV and atom at the Fermi level.", "The resistivity times λ is 19.4 × 10⁻¹⁶ Ω m² along b, 69.0 at 5° from [101] and 148 at 24° from [10−1], with a harmonic mean of 41.2."]}, "run_times": {"this_property": ["r²SCAN+rVV10 single point with band energies, 5 runs (10 atoms, 150 k-points): from 7 s (bands at 74 k-points) to 26 s (bands at 320 k-points) on 16 vCPUs (AMD EPYC), summing to 96 s.", "BoltzTraP2, band interpolation and Boltzmann transport, 3 runs (10 atoms, 5 bands): from 2 s (74 irreducible k-points) to 3 s (514 irreducible k-points) on 4 vCPUs (Intel Xeon), summing to 7 s.", "Together these used 26 vCPU-minutes."]}}